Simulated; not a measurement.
{"formula": "Pt3Ge0.5Al0.5", "space_group": "I4/mcm", "property": "random alloy", "of": {"alloy": "Pt3Ge1-xAlx", "x": 0.5}, "method": {"name": "r²SCAN on a special quasirandom cell of 64 atoms, at 0 K and without the entropy of mixing", "program": "The DFT code, and icet 4.0 for the arrangement", "known_error": "We have no test on such alloys, and in our tests on eight alloys of two metals, the mixing energy missed the measured or fitted one by 17 meV per atom on average, and by 48 in Cu–Au."}, "notes": ["Neither end member was found to have moments, and the cell was calculated without spin.", "The formation energy is relative to fcc Pt, fcc Al and diamond Ge."], "caution": "Some of these results are doubtful; see the notes after them.", "structure": {"cell": {"a": 5.514, "c": 7.906}, "sites": [["Pt", "4a", 0, 0, 0.25], ["Pt", "8h", 0.2004, 0.7004, 0], [{"Ge": 0.5, "Al": 0.5}, "4b", 0, 0.5, 0.25]], "relaxed_in": "r²SCAN", "starting_structure": "one between the relaxed Pt3Ge and Pt3Al, both begun in the structure of Pt3Ge, which is a calculated one from the Materials Project"}, "values": {"mixing_energy_meV_per_atom": -5.3, "interaction_parameter_eV_per_shared_site": -0.084, "formation_energy_eV_per_atom": -0.525, "density_g_per_cm3": 17.55, "volume_Å3_per_atom": 15.02, "volume_above_vegards_law_percent": 0.1}, "ground_state": {"method": "r²SCAN", "program": "dft", "energy_above_hull_meV_per_atom": 7}, "notes_on_the_results": {"notes": ["By a learned potential, Pt3Ge would distort in this structure and gain 15 meV per atom. Its energy and volume leave that out, while the alloy's cell was free to distort, so the mixing energy may be too low, and the departure from Vegard's law may be the distortion's.", "By a learned potential, Pt3Al would distort in this structure and gain 6 meV per atom. Its energy and volume leave that out, while the alloy's cell was free to distort, so the mixing energy may be too low, and the departure from Vegard's law may be the distortion's.", "Among measured and predicted phases the hull is of Pt3Al (P4/mbm), Pt2Ge (I4/mmm) and Pt8Al (I4/mmm), and lies 12 meV per atom below the end members in this structure, from which the mixing energy is taken.", "The mixing energy takes the end members on the cell's own k-points, and would be −5.3 meV per atom with them on their usual meshes. In our tests on small cells of metals, the k-points left errors of up to 4 meV per atom in the mixing energy.", "The structure is the supercell's average, in Pt3Ge's symmetry, and the atoms lie up to 0.16 Å from its sites. A learned potential took the relaxation's first steps, and DFT finished it.", "Another structure of this formula, one built by analogy with a form of Pt₆GaGe, in space group I-42m, lies 3 meV per atom above the crystal, which counts as a tie, and has nearly the same volume."]}, "run_times": {"this_property": ["r²SCAN single point, 5 runs (8 atoms): from 8 s (75 k-points, spin-polarised) to 15 s (9×9×9 k-mesh) on 4 vCPUs (AMD EPYC), summing to 57 s.", "r²SCAN relaxation (8 atoms, 7×7×7 k-mesh, 7 steps): 16 s on 4 vCPUs (AMD EPYC).", "r²SCAN single point with band energies, 3 runs (8 atoms, 7×7×7 k-mesh): from 9 s (bands at 13 k-points) to 21 s (bands at 163 k-points) on 4 vCPUs (AMD EPYC), summing to 40 s.", "r²SCAN single point with band energies (8 atoms, 7×7×7 k-mesh, bands at 572 k-points): 16 s on 16 vCPUs (AMD EPYC).", "r²SCAN single point with density of states (8 atoms, 6×6×6 k-mesh, 12×12×12 k-mesh for the density of states): 14 s on 4 vCPUs (AMD EPYC).", "r²SCAN+SOC single point with density of states (8 atoms, 6×6×6 k-mesh, 12×12×12 k-mesh for the density of states): 13 s on 16 vCPUs (AMD EPYC).", "r²SCAN+SOC single point with band energies (8 atoms, 6×6×6 k-mesh, bands at 10 k-points): 10 s on 16 vCPUs (AMD EPYC).", "The learned potential PET-MAD, first guess at the structure, which DFT may not use (8 atoms): 13 s on 4 vCPUs (AMD EPYC).", "r²SCAN single point, 8 runs (8 atoms): from 9 s (75 k-points, spin-polarised) to 25 s (7×7×7 k-mesh, spin-polarised, light settings) on 4 vCPUs, summing to 2.4 min.", "r²SCAN single point (64 atoms, 5×5×5 k-mesh): 6.0 min on 16 vCPUs (Intel Xeon).", "r²SCAN relaxation, 2 runs (8 atoms, 6 steps): 16 s (7×7×7 k-mesh) and 28 s (5×5×5 k-mesh) on 4 vCPUs (Intel Xeon).", "r²SCAN relaxation (64 atoms, 60 k-points, 6 steps): 5.3 min on 16 vCPUs (AMD EPYC).", "r²SCAN single point with band energies (8 atoms, 7×7×7 k-mesh, bands at 163 k-points): 30 s on 4 vCPUs (Intel Xeon).", "The learned potential PET-MAD, relaxations of the shaken end members, with the choice of their supercell (64 atoms): 1.9 min on 4 vCPUs (AMD EPYC).", "icet and the learned potential PET-MAD, search for a special quasirandom structure, and its relaxation to start DFT from (64 atoms): 76 s on 4 vCPUs (AMD EPYC).", "Together these used 3.8 vCPU-hours.", "Of these, the runs added for a random alloy's supercell (methods run: r²SCAN, a learned potential) used 3.7 vCPU-hours.", "A calculation may also rest on runs that weren't added for it.", "Its runs, timed or not, include those on its pure end members."]}}